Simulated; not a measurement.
{"material": "amorphous SiO₂/largely crystalline HfO₂ with an oxide layer of 75% Th and 25% Al", "family": "dipole layers between amorphous silica and largely crystalline hafnia", "design": {"dopant": "Th", "codopant": "Al", "share": 25}, "added_cations_1e14_per_cm2": {"Al": 1.81, "Th": 5.44}, "method": "Learned potentials made this structure. NEP89 quenched the two films, and PET-MAD relaxed them, and then, with every mass set to 25 u, melted the middle of the stack at 5000 K, held it at 3200 K for 4.5 ps, cooled it to 1400 K in 9 ps and then to 100 K, and relaxed it. r²SCAN at 500 eV (PAW, Γ point, dipole correction) then relaxed it for up to 12 steps, towards 0.12 eV/Å. Atoms tagged 0 stayed where the potentials put them, and those tagged 2 moved as one body. The undoped stacks' and crystalline oxides' values were calculated beforehand in the DFT code, with the same PAW files. A threshold shift is the vacuum step of a blank, which is the same stack with a layer of HfO₂, less this stack's.", "check_against_measurements": "This method missed its check: for six elements, differences between mean shifts were 0.32 V off, where 0.25 was allowed and predicting no change gives 0.44. That supports a large change's direction, and not its size. The other quantities are unchecked. Measured with Al alone, in other stacks: +40 mV for each 10¹⁴/cm² (Suarez-Segovia et al., IEEE Electron Device Letters), and +0.12 V for 0.56 nm of its oxide (Zheng et al., IEEE Transactions on Electron Devices, 2022). No measured shift was compared for Th.", "limits": "There is no silicon channel, gate metal or fixed charge, and the layer was put at the interface by hand. The potentials have no explicit long-range electrostatics. PET-MAD's energies favour large dipoles more than r²SCAN's do, so it probably exaggerates differences between layers. The slab's free faces can set its gap. The melt's height is fixed by an assumed volume for each oxide, which the added thickness mostly repeats.", "note": "This is one small glass. Its step scatters from glass to glass by 0.6 to 1.2 V, depending on the layer, so only the mean of many is a prediction. A state's shares are as the DFT code divides it among the atoms, and another division would give other shares.", "zero_of_the_shifts": "The blank only adds HfO₂ to HfO₂, which should shift nothing, yet its vacuum step lies 0.26 ± 0.05 V from that of the stack with no layer, for an unknown cause. So the zero of these shifts is unsure by about that much, and those from the blank were mostly more negative than the measured ones. This layer's mean shift is negative from the blank and positive from the stack with no layer, so the calculation doesn't show which way it moves a threshold.", "threshold_shift_of_all_cells_V": {"mean": -0.252, "standard_error": 0.064, "cells": 127, "mean_from_the_stack_with_no_layer": 0.019}, "r2SCAN": {"vacuum_step_hafnia_less_silica_eV": -1.356, "slab_gap_eV": 4.392, "highest_filled_state_shares": {"O": 0.95, "Si": 0.0, "Hf": 0.02, "Al": 0.0, "Th": 0.02}, "lowest_empty_state_shares": {"O": 0.39, "Si": 0.0, "Hf": 0.61, "Al": 0.0, "Th": 0.0}, "threshold_shift_V": 0.608, "largest_force_left_eV_per_angstrom": 0.332, "dopants": {"Al": {"effective_coordination_number": 4.41, "oxygen_bond_angstrom": 1.814, "share_of_its_oxygens_on_Si": 0.22, "share_of_its_oxygens_on_Hf": 0.56}, "Th": {"effective_coordination_number": 5.8, "oxygen_bond_angstrom": 2.358, "share_of_its_oxygens_on_Si": 0.39, "share_of_its_oxygens_on_Hf": 0.67}}, "Si_O_Si_bridges": 40, "oxygens_on_one_Si": 16, "O_O_bonds": 0}, "structure_from_the_learned_potentials": {"cell_angstrom": [10.5, 10.5, 29.0], "elements": "O Si Si O Si Si O O O O O O O O Si Si O Si O O Si O Si O O O O O O O O O Si Si Si Si O Si O O O O O O O O O Si Si Si O O Si O Si Si Si O O Si O Si O O O O O O O O Si O O O O Hf O Hf Hf O O Hf O O Hf O O O O O O O O O Hf O O O O Hf Hf O Hf Hf Hf O O Hf O Hf O O Hf Hf Hf O Hf O Hf Hf O Hf O O O O O O O O O O O O Hf O O Hf O O Hf Hf O O O Al O O Th O O O O Th Th Th O O Th O Al O Th O O O O", "tags": "00111101010010011110101010000111100000111001111110000100010111100000100121211221211121122222111212121221122221222221121211111112212111122221121211111111111111111111111", "positions_angstrom": [[3.792, 8.636, 7.479], [7.759, 6.128, 5.746], [9.854, 1.139, 9.247], [5.124, 9.924, 12.006], [0.006, 8.767, 8.802], [2.909, 4.001, 10.496], [2.529, 9.743, 5.55], [3.854, 5.037, 9.624], [0.84, 8.974, 7.354], [9.658, 7.354, 8.813], [9.82, 1.981, 7.882], [0.315, 0.647, 5.862], [8.915, 2.149, 10.174], [5.934, 2.507, 5.456], [5.158, 8.145, 8.221], [5.676, 6.662, 14.188], [0.243, 3.933, 13.514], [3.172, 1.231, 8.891], [8.804, 9.319, 15.048], [5.305, 6.587, 7.838], [3.279, 10.028, 15.158], [7.894, 6.068, 7.357], [5.534, 0.514, 13.142], [7.062, 10.428, 5.41], [7.048, 0.172, 13.661], [6.581, 5.103, 5.298], [7.075, 1.338, 7.608], [5.059, 8.904, 5.173], [7.426, 7.683, 5.337], [5.11, 8.518, 9.778], [1.99, 8.301, 12.877], [5.682, 2.085, 12.867], [7.97, 3.511, 10.245], [0.003, 4.905, 5.885], [1.467, 10.311, 6.635], [2.9, 5.617, 5.679], [6.392, 8.9, 7.478], [5.436, 4.038, 5.764], [1.332, 1.706, 17.19], [4.45, 6.84, 13.224], [6.547, 3.032, 9.601], [0.161, 3.307, 5.732], [8.515, 2.015, 5.559], [3.49, 3.967, 11.994], [3.099, 2.944, 15.239], [0.919, 8.861, 10.109], [2.946, 2.628, 9.621], [8.64, 0.048, 13.93], [6.094, 1.636, 8.835], [7.073, 1.446, 5.99], [10.377, 5.223, 7.484], [4.625, 1.343, 8.188], [3.629, 8.592, 5.844], [8.64, 4.806, 9.492], [6.535, 8.962, 5.839], [9.963, 1.967, 6.262], [4.356, 5.309, 8.103], [6.172, 0.468, 9.954], [9.2, 5.596, 5.164], [8.178, 7.789, 14.952], [3.448, 0.086, 10.08], [4.969, 9.992, 10.429], [9.491, 10.095, 8.91], [1.372, 5.433, 5.211], [4.016, 4.548, 5.092], [2.956, 5.472, 7.305], [5.168, 4.098, 7.379], [2.117, 0.875, 7.709], [0.596, 1.243, 10.291], [3.246, 7.139, 5.272], [9.157, 5.873, 8.337], [3.392, 8.392, 15.243], [4.323, 7.384, 23.908], [6.654, 4.045, 18.116], [0.825, 10.199, 23.863], [5.885, 0.052, 19.606], [4.409, 4.282, 20.175], [0.825, 3.579, 22.373], [4.325, 8.83, 22.386], [2.101, 5.662, 14.3], [6.077, 4.994, 21.891], [2.482, 10.302, 19.79], [9.338, 6.874, 14.327], [6.03, 6.488, 18.29], [4.324, 3.578, 22.375], [9.76, 3.52, 18.382], [1.546, 1.975, 12.588], [6.077, 10.244, 21.901], [0.824, 4.944, 23.848], [7.822, 10.198, 23.862], [7.827, 4.945, 23.848], [2.575, 4.992, 21.892], [2.957, 6.66, 18.633], [2.414, 3.66, 18.297], [6.262, 5.094, 19.799], [7.822, 2.14, 23.904], [1.269, 4.202, 10.707], [7.822, 7.385, 23.906], [5.177, 6.52, 15.788], [6.074, 6.24, 23.478], [7.866, 7.716, 18.552], [4.322, 2.138, 23.906], [0.825, 8.832, 22.388], [0.099, 2.957, 11.671], [2.358, 3.692, 13.616], [2.575, 2.464, 22.091], [9.575, 7.718, 22.096], [7.824, 8.831, 22.387], [9.573, 10.244, 21.906], [6.658, 5.188, 16.446], [6.074, 7.717, 22.095], [2.574, 10.245, 21.903], [9.574, 6.239, 23.478], [9.573, 0.997, 23.487], [2.574, 6.24, 23.478], [0.812, 1.072, 19.67], [9.624, 5.075, 19.76], [0.824, 2.14, 23.902], [7.893, 2.396, 18.6], [6.074, 0.993, 23.485], [7.766, 1.042, 20.074], [9.525, 10.355, 19.77], [8.412, 4.418, 15.758], [2.115, 9.236, 18.078], [3.977, 1.068, 19.31], [6.794, 7.865, 14.095], [4.272, 9.143, 20.136], [9.573, 2.465, 22.092], [4.328, 10.196, 23.86], [0.822, 6.22, 19.961], [4.325, 4.944, 23.848], [6.554, 5.292, 14.1], [7.848, 3.756, 20.256], [6.165, 1.452, 18.092], [2.535, 5.017, 19.758], [9.575, 4.992, 21.89], [6.072, 2.465, 22.092], [7.823, 3.58, 22.373], [2.575, 7.718, 22.096], [7.77, 7.205, 16.423], [0.818, 7.618, 18.49], [2.574, 0.995, 23.486], [7.943, 8.995, 20.183], [0.824, 7.385, 23.907], [7.881, 6.321, 20.057], [0.879, 2.651, 18.71], [9.69, 8.978, 18.157], [0.745, 9.023, 20.275], [0.009, 5.486, 15.494], [0.993, 7.086, 16.569], [9.069, 1.356, 14.808], [1.747, 10.424, 14.822], [8.254, 3.704, 11.846], [0.118, 0.167, 16.414], [7.299, 3.163, 14.01], [1.307, 10.049, 11.97], [5.866, 3.389, 15.773], [9.187, 0.97, 17.96], [4.277, 8.068, 17.506], [3.883, 0.007, 16.599], [2.884, 7.221, 13.893], [6.23, 9.136, 18.197], [4.025, 2.27, 17.128], [9.627, 10.334, 12.686], [9.521, 6.388, 18.196], [4.304, 0.253, 14.143], [0.861, 3.739, 20.275]]}, "structure_after_r2SCAN": {"cell_angstrom": [10.5, 10.5, 29.0], "elements": "O Si Si O Si Si O O O O O O O O Si Si O Si O O Si O Si O O O O O O O O O Si Si Si Si O Si O O O O O O O O O Si Si Si O O Si O Si Si Si O O Si O Si O O O O O O O O Si O O O O Hf O Hf Hf O O Hf O O Hf O O O O O O O O O Hf O O O O Hf Hf O Hf Hf Hf O O Hf O Hf O O Hf Hf Hf O Hf O Hf Hf O Hf O O O O O O O O O O O O Hf O O Hf O O Hf Hf O O O Al O O Th O O O O Th Th Th O O Th O Al O Th O O O O", "tags": "00111101010010011110101010000111100000111001111110000100010111100000100121211221211121122222111212121221122221222221121211111112212111122221121211111111111111111111111", "positions_angstrom": [[3.792, 8.636, 7.479], [7.759, 6.128, 5.746], [9.87, 1.106, 9.232], [4.91, 9.921, 11.985], [0.016, 8.75, 8.795], [2.906, 4.011, 10.486], [2.529, 9.743, 5.55], [3.868, 5.04, 9.625], [0.84, 8.974, 7.354], [9.647, 7.352, 8.815], [9.82, 1.981, 7.882], [0.315, 0.647, 5.862], [8.9, 2.081, 10.151], [5.934, 2.507, 5.456], [5.158, 8.145, 8.221], [5.681, 6.448, 14.056], [0.272, 3.904, 13.446], [3.168, 1.245, 8.878], [8.703, 9.245, 14.947], [5.305, 6.587, 7.838], [3.527, 9.817, 15.08], [7.894, 6.068, 7.357], [5.62, 0.449, 13.034], [7.062, 10.428, 5.41], [7.192, 0.043, 13.216], [6.581, 5.103, 5.298], [7.075, 1.338, 7.608], [5.059, 8.904, 5.173], [7.426, 7.683, 5.337], [5.113, 8.495, 9.781], [2.031, 8.118, 12.779], [5.695, 2.018, 12.785], [8.002, 3.475, 10.204], [0.003, 4.905, 5.885], [1.467, 10.311, 6.635], [2.9, 5.617, 5.679], [6.392, 8.9, 7.478], [5.436, 4.038, 5.764], [1.602, 1.116, 17.165], [4.456, 6.575, 13.081], [6.558, 3.009, 9.599], [0.161, 3.307, 5.732], [8.515, 2.015, 5.559], [3.463, 3.959, 11.992], [3.163, 2.733, 15.139], [0.976, 8.828, 10.059], [2.976, 2.628, 9.63], [8.706, -0.046, 13.798], [6.091, 1.617, 8.84], [7.073, 1.446, 5.99], [10.377, 5.223, 7.484], [4.625, 1.343, 8.188], [3.629, 8.592, 5.844], [8.652, 4.772, 9.454], [6.535, 8.962, 5.839], [9.963, 1.967, 6.262], [4.356, 5.309, 8.103], [6.146, 0.446, 9.969], [9.2, 5.596, 5.164], [8.132, 7.705, 14.753], [3.419, 0.053, 10.008], [4.922, 9.974, 10.394], [9.491, 10.068, 8.895], [1.372, 5.433, 5.211], [4.016, 4.548, 5.092], [2.956, 5.472, 7.305], [5.168, 4.098, 7.379], [2.117, 0.875, 7.709], [0.62, 1.215, 10.254], [3.246, 7.139, 5.272], [9.157, 5.873, 8.337], [3.585, 8.186, 15.088], [4.486, 7.027, 23.672], [6.936, 3.755, 17.901], [0.988, 9.842, 23.627], [6.063, -0.268, 19.414], [4.568, 4.012, 19.879], [0.988, 3.222, 22.137], [4.488, 8.473, 22.15], [2.12, 5.575, 14.376], [6.24, 4.637, 21.656], [2.637, 10.048, 19.564], [9.276, 6.865, 14.009], [6.136, 6.179, 18.117], [4.487, 3.221, 22.14], [9.954, 3.114, 18.158], [1.574, 1.941, 12.539], [6.24, 9.886, 21.666], [0.987, 4.587, 23.612], [7.985, 9.841, 23.627], [7.99, 4.588, 23.612], [2.738, 4.635, 21.656], [2.904, 6.26, 18.208], [2.549, 3.28, 18.084], [6.458, 4.752, 19.563], [7.985, 1.783, 23.668], [1.266, 4.194, 10.645], [7.985, 7.028, 23.671], [5.222, 6.255, 15.658], [6.236, 5.883, 23.242], [7.987, 7.452, 18.343], [4.485, 1.781, 23.67], [0.988, 8.475, 22.153], [0.132, 2.934, 11.627], [2.36, 3.595, 13.607], [2.738, 2.107, 21.855], [9.738, 7.36, 21.861], [7.987, 8.474, 22.151], [9.736, 9.887, 21.671], [6.747, 4.942, 16.262], [6.236, 7.36, 21.859], [2.737, 9.888, 21.668], [9.737, 5.882, 23.242], [9.736, 0.64, 23.251], [2.737, 5.883, 23.242], [0.928, 0.75, 19.608], [9.823, 4.701, 19.488], [0.987, 1.783, 23.667], [8.093, 2.026, 18.347], [6.237, 0.636, 23.249], [7.946, 0.727, 19.865], [9.664, 10.046, 19.574], [8.518, 4.281, 15.554], [2.278, 8.895, 17.926], [4.177, 0.777, 19.224], [6.688, 7.756, 14.019], [4.418, 8.779, 19.869], [9.736, 2.108, 21.857], [4.491, 9.839, 23.624], [0.96, 5.891, 19.808], [4.488, 4.587, 23.613], [6.639, 5.146, 13.962], [8.036, 3.404, 20.031], [6.334, 1.134, 17.901], [2.662, 4.672, 19.504], [9.738, 4.635, 21.655], [6.235, 2.108, 21.856], [7.986, 3.222, 22.138], [2.738, 7.361, 21.86], [7.936, 6.996, 16.224], [0.959, 7.323, 18.348], [2.737, 0.638, 23.25], [8.007, 8.682, 20.0], [0.987, 7.028, 23.671], [8.131, 5.975, 19.72], [1.043, 2.233, 18.486], [9.75, 8.604, 18.097], [0.919, 8.656, 20.046], [-0.065, 5.63, 15.356], [0.742, 7.612, 16.222], [9.011, 1.306, 14.63], [2.037, 10.254, 14.631], [8.34, 3.68, 11.788], [0.401, -0.466, 16.252], [7.451, 2.994, 13.87], [1.45, 9.952, 11.914], [5.968, 3.174, 15.635], [9.404, 0.571, 17.74], [4.404, 7.766, 17.374], [4.02, -0.324, 16.591], [2.933, 7.051, 13.777], [6.403, 8.819, 17.986], [4.178, 1.977, 16.938], [9.833, 10.152, 12.696], [9.885, 5.962, 17.82], [4.706, 0.127, 14.318], [1.029, 3.397, 20.038]]}, "run_times": ["melt and quench of 2 cells with the learned potential PET-MAD, 64 runs (167 atoms): 3,600 to 5,682 s each on 4 vCPUs (AMD EPYC).", "r²SCAN relaxation, 127 runs (167 atoms): 162 to 1,112 s each on 16 vCPUs (AMD EPYC, Intel Xeon).", "HSE06 single point, 4 runs (167 atoms): 688 to 862 s each on 16 vCPUs (AMD EPYC, Intel Xeon)."]}